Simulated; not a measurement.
{"formula": "MnWO4", "space_group": "P2/c", "property": "the electronic and static permittivities, Born charges and optical vibrations at Γ", "method": {"name": "the dielectric response, starting from the crystal as relaxed in r²SCAN0", "program": "our DFT code", "run_in": "PBEsol+U", "as_run": ["Perturbation theory here doesn't take r²SCAN0 with spin, so the crystal was relaxed again in PBEsol+U, with a U of 3.9 eV on Mn and 6.2 eV on W. Its cell is then 1.8% larger, and its gap on the k-mesh is 2.69 eV."], "in_general": "Perturbation theory gives the electronic permittivity and Born charges, without dispersion corrections. Where it can't take the ground state's functional, the crystal is relaxed in another. Harmonic vibrations give the ions' part. Against measurements, r²SCAN's electronic permittivity was typically 5% off (HSE06's 2%), at worst 31% high or 66% low, and the top frequency 3%. Across 120 crystals, r²SCAN's static permittivity was typically 4% off below 20, and 21% above. Our DFT code gives the electrons' response and force constants. A repeat uses VASP. Our own scripts take slopes where VASP gives only forces or Berry phases, impose symmetry and sum rules, find the modes, and apply Gonze and Lee's formulas.", "caveats": ["In our tests on other crystals, without a U, PBEsol's electronic permittivity was typically 10% above measurement, and more at narrow gaps."]}, "notes": ["Our DFT code calculated the response to a field and the vibrations at Γ by perturbation theory in PBEsol+U, for the relaxed crystal, in its magnetic order."], "structure": {"cell": {"a": 4.808, "b": 5.743, "c": 4.962, "beta": 91.06}, "sites": [["Mn", "2e", 0, 0.1843, 0.25], ["W", "2f", 0.5, 0.6808, 0.25], ["O", "4g", 0.2501, 0.1269, 0.6059], ["O", "4g", 0.2906, 0.3977, 0.0563]], "relaxed_in": "r²SCAN0", "starting_structure": "a measured one from the Crystallography Open Database"}, "values": {"electronic_permittivity": 5.24, "static_permittivity": 16.2, "refractive_index": 2.288, "birefringence": 0.167, "lowest_optical_vibration_at_Γ_in_cm⁻¹": 91, "highest_vibration_at_Γ_without_the_longitudinal_shift_in_cm⁻¹": 861, "highest_vibration_at_Γ_with_the_longitudinal_shift_in_cm⁻¹": 869}, "notes_on_the_results": {"notes": ["Perturbation theory here doesn't take r²SCAN0 with spin, so the crystal was relaxed again in PBEsol+U, with a U of 3.9 eV on Mn and 6.2 eV on W. Its cell is then 1.8% larger, and its gap on the k-mesh is 2.69 eV. In our tests on other crystals, without a U, PBEsol's electronic permittivity was typically 10% above measurement, and more at narrow gaps.", "Electronic permittivity ε∞, with the ions held: 4.91 along b, and from 5.13 to 5.67 in the plane of a and c, with a mean of 5.24. Well below the gap and above the vibrations, the mean gives a refractive index of 2.288, and the birefringence is 0.167.", "Born charges in e, as means over directions: Mn +2.85 (principal values +2.62, +2.62 and +3.31), W +6.16 (principal values +5.20, +5.83 and +7.45), O1 −2.15 (principal values −4.02, −1.45 and −0.97), O2 −2.36 (principal values −3.78, −2.29 and −0.99).", "Static permittivity, with the ions free and the cell held: 13.5 along b, and from 15.2 to 19.9 in the plane of a and c, with a mean of 16.2. Of the 11.0 that the ions add to the mean, 2.74 comes from the vibration at 266 cm⁻¹ (kinetic energy 83% O), 1.33 from that at 190 cm⁻¹ (72% Mn and 18% O) and 1.20 from that at 170 cm⁻¹ (81% Mn and 14% W). The lowest vibration that adds 0.1 or more is at 145 cm⁻¹ (48% O and 43% Mn), and adds 0.86. The polar vibrations' mean frequency, weighted by what each adds and taken over inverse squares, is 236 cm⁻¹.", "Optical vibrations at Γ, without the longitudinal shift, run from 91 to 861 cm⁻¹, and number 33. The lowest one's kinetic energy is 81% W and 11% Mn, and the highest one's 96% O. With the field that a long polar wave brings, the highest frequency in any direction is 869 cm⁻¹."]}, "run_times": {"this_calculation": ["Our DFT code, PBEsol+U single point (24 atoms, 36 k-points, spin-polarised): 38 s on 4 vCPUs (Intel Xeon).", "Our DFT code, PBEsol+U single point (24 atoms, 144 k-points, spin-polarised): 18 s on 16 vCPUs (Intel Xeon).", "Our DFT code, PBEsol+U relaxation (24 atoms, 36 k-points, spin-polarised, 7 steps): 41 s on 16 vCPUs (Intel Xeon).", "Our DFT code, PBEsol+U single point with band energies, 3 runs (24 atoms, 144 k-points, spin-polarised): from 33 s (bands at 94 k-points) to 50 s (bands at 35 k-points) on 16 vCPUs (Intel Xeon), summing to 2.1 min.", "Our DFT code, PBEsol+U DFPT Γ-point phonons, permittivity and Born charges with their ground state (24 atoms, 75 k-points, 144-point k-mesh for the field's response in a reduced basis, spin-polarised): 47 min on 16 vCPUs (AMD EPYC).", "Together these used 13 vCPU-hours."]}}